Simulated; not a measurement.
{"formula": "Nb2Co2Ni", "space_group": "Immm", "property": "magnetic ordering temperature, exchange couplings and magnons", "method": {"name": "r²SCAN linear response, with a classical Monte Carlo", "program": "The DFT code and UppASD 6.0.2"}, "notes": ["The spins are turned slightly, with all the electrons free to relax, and the energy is mapped on E = −Σ J e·e over pairs of unit vectors, so a positive J favours parallel spins.", "The Curie–Weiss temperature is much rougher than an ordering temperature, and can have the wrong sign where couplings compete.", "A coupling's neighbours are the number of such pairs that an atom of its first site has, on average.", "The remaining notes are on the crystal's structure and ground state.", "r²SCAN puts the magnetic metals Cr, Fe and Co too low in energy beside many of their compounds, so one that has been made can seem unstable, most of all where that element is among its competing phases.", "r²SCAN can give a metal moments that are too large, or that the real one lacks, and can choose the wrong order."], "caution": "Some of these results are doubtful; see the notes after them.", "structure": {"cell": {"a": 3.931, "b": 4.839, "c": 7.16}, "sites": [["Nb", "4i", 0, 0, 0.2925], ["Co", "4g", 0, 0.2722, 0], ["Ni", "2b", 0, 0.5, 0.5]], "relaxed_in": "r²SCAN", "starting_structure": "a calculated one from the Alexandria database"}, "values": {"neel_temperature_K": 210, "mean_field_temperature_K": 314, "curie_weiss_temperature_K": 101, "model_keeps_the_order": true, "magnon_bandwidth_meV": 396, "fastest_magnon_speed_km_per_s": 53, "slowest_magnon_speed_km_per_s": 40, "mean_spins_with_what_they_induce_μB": {"Co": 0.72}, "chief_couplings": [{"pair": "Co–Co", "distance_Å": 2.2, "neighbours": 1, "spins": "parallel", "J_meV": 38.0}, {"pair": "Co–Co", "distance_Å": 2.63, "neighbours": 1, "spins": "parallel", "J_meV": 1.6}, {"pair": "Co–Co", "distance_Å": 3.93, "neighbours": 2, "spins": "parallel", "J_meV": 6.5}, {"pair": "Co–Co", "distance_Å": 4.09, "neighbours": 4, "spins": "opposed", "J_meV": 0.13}, {"pair": "Co–Co", "distance_Å": 4.51, "neighbours": 2, "spins": "parallel", "J_meV": 2.5}, {"pair": "Co–Co", "distance_Å": 4.74, "neighbours": 2, "spins": "parallel", "J_meV": -5.5}, {"pair": "Co–Co", "distance_Å": 4.74, "neighbours": 8, "spins": "opposed", "J_meV": -2.6}, {"pair": "Co–Co", "distance_Å": 6.5, "neighbours": 4, "spins": "opposed", "J_meV": -0.9}]}, "ground_state": {"method": "r²SCAN", "program": "dft", "energy_above_hull_meV_per_atom": 134, "magnetic_order": "antiferromagnetic"}, "notes_on_the_results": {"notes": ["In this calculation it is a metal. The moment on Ni (0.30 μB) counts as induced, and not as a spin. Induced moments are by Hirshfeld's partitioning.", "All of one atom's couplings add up to: Co +81.3 meV. In such a sum each counts as positive where it favours this order. The model fades them out between 12 and 24 Å, and each sum is of the faded ones, though the chief couplings are given whole. In the model, parallel spins lie 28 meV per spin above this order, with the structure held.", "In the model this order is stable against every small turn, so no spiral, canting or other order lies lower.", "Moments this small change their size as they turn, which the model leaves out, so the temperatures may be wrong by a factor of two or more.", "The magnons are from linear spin-wave theory without anisotropy. The higher magnons would be broadened by the electrons' spin flips. The model holds these small moments at a fixed size, so its magnons may be far off.", "The response is on a k-mesh of 832 points, with a smearing of 0.1 eV.", "A metal's distant couplings converge slowly. In our test on 142 metals of up to 16 atoms, by the force theorem, a k-mesh 1.5 times as fine, with the couplings faded out by 36 Å, changed the mean-field temperature by a median 1%. It changed those stiffnesses and magnon speeds that we would give as values by a median 3%, and one in ten by over 14%, and it reversed the order's stability against small turns in 9 of the metals."]}, "run_times": {"this_property": ["r²SCAN single point (10 atoms, 120 k-points, spin-polarised, light settings): 14 s on 4 vCPUs (Intel Xeon).", "r²SCAN single point with exchange couplings (10 atoms, 832 k-points, spin-polarised): 10 min on 16 vCPUs (Intel Xeon).", "UppASD, classical Heisenberg Monte Carlo temperature scan with the model's ground state and spin waves (4 spins and 3,352 couplings per cell, supercells of some thousands of spins): 6.3 min on 4 vCPUs (AMD EPYC).", "Together these used 3.2 vCPU-hours."]}}